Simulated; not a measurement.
{"formula": "CoSeO3·H2O", "space_group": "P2_1/c", "property": "magnetic ordering temperature, exchange couplings and magnons", "method": {"name": "r²SCAN+U+rVV10 (U = 2.3 eV on Co) fit to collinear orders' energies, with a classical Monte Carlo", "program": "The DFT code and UppASD 6.0.2", "known_error": "On oxides and fluorides with a U it was mostly too low, and came within a quarter of the measured ordering temperature for 7 of 9 in our first test but only 1 of 11 in a second, where it gave 0.1 to 2 times the measured one, and it was far too high for a ferromagnetic iodide."}, "notes": ["These values belong to the calculated collinear order, which may well not be the real one, and another order would have others.", "The couplings are from the energies of collinear orders, with the relaxed crystal held. 17 runs were made, in cells of up to 64 atoms. The k-meshes have 12 to 24 points.", "The Curie–Weiss temperature is much rougher than an ordering temperature, and can have the wrong sign where couplings compete.", "A coupling's neighbours are the number of such pairs that an atom of its first site has, on average.", "With the same couplings, quantum spins S would have mean-field and Curie–Weiss temperatures (S + 1)/S times as large as these classical ones.", "With a U the couplings and magnons may still be too strong. Classical spins order too low, which can hide that in the temperature.", "The remaining notes are on the crystal's structure and ground state.", "In our tests on oxides, the gap in r²SCAN with a U missed measured ones by 0.5 eV on average, and was about as often too wide as too narrow.", "r²SCAN+U+rVV10 can choose the wrong magnetic order, or give one to a crystal that really has none."], "caution": "Some of these results are doubtful; see the notes after them.", "structure": {"cell": {"a": 4.77, "b": 12.782, "c": 7.307, "beta": 129.36}, "sites": [["Co", "4e", 0.2038, 0.2318, 0.3835], ["H", "4e", 0.2611, 0.6104, 0.9577], ["H", "4e", 0.4477, 0.6277, 0.2238], ["Se", "4e", 0.3801, 0.5979, 0.6141], ["O", "4e", 0.047, 0.6295, 0.6205], ["O", "4e", 0.2556, 0.1737, 0.6633], ["O", "4e", 0.2988, 0.674, 0.3864], ["O", "4e", 0.5026, 0.1113, 0.3845]], "relaxed_in": "r²SCAN+U+rVV10 (U = 2.3 eV on Co)", "starting_structure": "a calculated one from the Materials Project"}, "values": {"neel_temperature_K": null, "mean_field_temperature_K": null, "curie_weiss_temperature_K": -41, "model_keeps_the_order": null, "magnon_bandwidth_meV": null, "mean_spins_with_what_they_induce_μB": {"Co": 3.0}, "chief_couplings": [{"pair": "Co–Co", "distance_Å": 3.68, "neighbours": 2, "spins": "opposed", "J_meV": -1.91}, {"pair": "Co–Co", "distance_Å": 3.77, "neighbours": 2, "spins": "opposed", "J_meV": -2.32}, {"pair": "Co–Co", "distance_Å": 4.77, "neighbours": 2, "spins": "parallel", "J_meV": 0.23}, {"pair": "Co–Co", "distance_Å": 5.65, "neighbours": 2, "spins": "parallel", "J_meV": -1.22}, {"pair": "Co–Co", "distance_Å": 7.2, "neighbours": 1, "spins": "opposed", "J_meV": -0.12}]}, "ground_state": {"method": "r²SCAN+U+rVV10", "program": "dft", "energy_above_hull_meV_per_atom": 8, "magnetic_order": "antiferromagnetic"}, "notes_on_the_results": {"notes": ["They are fitted to E = −Σ J e·e over pairs of unit vectors, so a positive J favours parallel spins. There are 9 couplings, out to 7.3 Å, which take in those of longer bonds. Of the couplings, 4 are too small to tell from none, and taken as none. The fit misses the energies by 0.10 meV per spin, where those energies span 8.7 meV per spin. With only 7 of the couplings it misses by 0.12, so the others may be standing in for something else, and the results are rough.", "All of one atom's couplings add up to: Co +6.59 meV. In such a sum each counts as positive where it favours this order. In the model, parallel spins lie 8.6 meV per spin above this order, with the structure held.", "Cooled in UppASD, the model ends in a spiral or canted state, 0.04 meV per spin below this order. That gain is 1.3% of the cooled state's energy. In that state the Co–Co pairs at 3.77 Å that are opposed in this order have a mean cosine of −0.84, and the Co–Co pairs at 5.65 Å that are parallel in this order have a mean cosine of +0.42. The gain is under twice what the fit misses its own energies by, so it doesn't show which state is really lower.", "In a classical Monte Carlo (UppASD) the cooled state orders at 8.5 K, against 26 K in mean field. Since that state isn't the collinear order that was calculated, neither of its temperatures is given as a value. In one direction its order has next to no stiffness, since its layers or chains are hardly coupled or since couplings cancel, and a lone layer or chain of such spins never quite orders. So the Monte Carlo's figure is only an estimate: the temperature at which the order spreads across the finite sample that was simulated, or across one of its layers. Whether and where the real crystal orders would depend on its anisotropy and on quantum fluctuations, which are left out."]}, "run_times": {"this_property": ["r²SCAN+U+rVV10 single point, 17 runs (spin-polarised): from 16 s (32 atoms, 24 k-points) to 53 s (64 atoms, 20 k-points) on 16 vCPUs (AMD EPYC), summing to 8.5 min.", "UppASD, classical Heisenberg Monte Carlo temperature scan with the model's ground state (4 spins and 18 couplings per cell, supercells of some thousands of spins): 51 s on 16 vCPUs (AMD EPYC).", "Together these used 2.5 vCPU-hours."]}}